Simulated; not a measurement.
{"formula": "TiWMn2", "space_group": "P4/mmm", "property": "electric field gradients and quadrupole couplings", "method": {"name": "r²SCAN", "program": "dft", "known_error": "In our tests on 74 crystals, 83 quadrupole couplings of various elements lay typically 10% from the measured ones, and within 25% four times in five, though small ones can be far off."}, "notes": ["The gradients are for atoms at rest. Vzz is the tensor's principal value of largest size. A coupling is the size of eQVzz/h, for the isotope's tabulated quadrupole moment Q (Stone, IAEA, INDC(NDS)-0833, 2021).", "Spin–orbit coupling is left out, which can move the gradients at and beside W. In our tests it moved some heavy elements' by next to nothing, and Bi's in Bi₂Se₃ by over half.", "We haven't compared a gradient at W with measurement, so the known error doesn't cover it."], "caution": "Some of these results are doubtful; see the notes after them.", "values": {"sites": {"Ti": {"Vzz_1e21_V_per_m2": -0.05, "asymmetry": 0.0, "isotope": "49Ti", "quadrupole_coupling_size_MHz": 0.289, "highest_NQR_line_MHz": 0.062}, "W": {"Vzz_1e21_V_per_m2": 0.64, "asymmetry": 0.0}, "Mn": {"Vzz_1e21_V_per_m2": -0.02}}}, "structure": {"cell": {"a": 2.968, "c": 5.94}, "sites": [["Ti", "1a", 0, 0, 0], ["W", "1b", 0, 0, 0.5], ["Mn", "2h", 0.5, 0.5, 0.2545]], "relaxed_in": "r²SCAN", "starting_structure": "a calculated one from the Open Quantum Materials Database"}, "ground_state": {"method": "r²SCAN", "program": "dft", "energy_above_hull_meV_per_atom": 53, "magnetic_order": "none"}, "notes_on_the_results": {"notes": ["At Mn, a coarser mesh of k-points changes the gradient by 88%.", "By Löwdin's projections, Mn's d orbitals hold 6.00 electrons, and dxy + dx²−y² − (dxz + dyz)/2 − dz² is −0.01, with z along the axis of Vzz. These counts move charge from anions to cations, so they compare only between sites with like neighbours, and to about 0.03 electron. A positive imbalance makes Vzz more positive, but uneven p orbitals, which aren't counted, often outweigh it.", "At Ti and W, a coarser mesh of k-points may change the gradient by up to a quarter, or by 0.04 × 10²¹ V/m² where it is small.", "At Mn the asymmetry comes out as 0.00, with Vzz along c, and 55Mn's coupling and highest NQR line as 0.169 and 0.051 MHz. Only Vzz is given as a value, and it shows only that the gradient is near zero, since in a metal so small a one may be mostly the k-mesh's noise.", "The remaining notes are on the crystal's structure and ground state.", "Another structure of this formula, one from the Materials Project in space group Fm-3m, lies 27 meV per atom below the crystal."]}, "run_times": {"this_property": ["r²SCAN single point with electric field gradients (4 atoms, 18,772 k-points): 17 s on 16 vCPUs (AMD EPYC).", "r²SCAN single point with electric field gradients (4 atoms, 7,744 k-points): 27 s on 4 vCPUs (AMD EPYC).", "r²SCAN single point (4 atoms, 3,872 k-points): 14 s on 4 vCPUs (AMD EPYC).", "Together these used 7.3 vCPU-minutes."]}}